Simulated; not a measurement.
{"formula": "GdIrCu", "space_group": "Imma", "property": "orbital make-up of the electronic states", "method": {"name": "r²SCAN, with Löwdin's projections of the states", "program": "our DFT code", "known_error": "In our tests on 61 crystals, our DFT code and VASP agreed within 0.05 eV on a centre and 1 point on a share nine times in ten, but another choice of orbitals often changes a share by 10 to 60% of itself, and typically moves a centre by 0.1 eV, or by 0.3 for an early metal's d and 0.7 for a metal's p."}, "notes": ["Our DFT code projects the states on free atoms' orbitals, made orthogonal by Löwdin's method, and our own script averages over energy, so counts and shares are approximate.", "A shell's centre is the mean energy of the middle 80% of its filled states, over all its element's atoms, and its marks are the means around their 10% and 90% points. Its count includes its share of the bonds, so a formally empty shell has one too.", "r²SCAN puts Gd's filled 4f states about 3 eV too high, and its empty ones too low.", "Energies are from the Fermi level, and states are counted down to −12 eV, or −17 for Gd 5d. A shell may have gaps between its marks, so its centre is a mean and needn't be a level. Weight in a distant band can pull a mark far out, and the centre too.", "Densities of states are of both spins, and are converged to about 5%, except beside narrow peaks and in dips. Those at the Fermi level are averaged over about 0.1 eV, so beside a steep edge they take in its tail.", "The rest of the states lies in shells that aren't named, such as most elements' outer s, or in no orbital, as between the atoms. Most metals' empty p shells aren't projected on, so their neighbours' counts and shares take in part of that weight.", "The d shell of Gd is wide enough to take in part of the neighbours' states, so its weight in the filled states and at the Fermi level can be too high.", "These states are calculated without spin–orbit coupling, which would split Gd 4f and Ir 5d.", "The remaining notes are on the crystal's structure and ground state.", "r²SCAN can choose the wrong magnetic order in a metal."], "caution": "The crystal's structure or ground state is in some doubt; see the notes after the results.", "structure": {"cell": {"a": 4.963, "b": 5.546, "c": 7.491}, "sites": [["Gd", "4e", 0, 0.25, 0.6243], ["Ir", "4a", 0, 0, 0], ["Cu", "4c", 0.25, 0.25, 0.25]], "relaxed_in": "r²SCAN", "starting_structure": "a calculated one, made by putting other elements into a structure from the Materials Project or the Crystallography Open Database and relaxing it with the learned potential PET-OMat"}, "values": {"filled_shells": {"Gd 5d": {"electrons_per_atom": 2.3, "centre_eV": -2.92, "lower_mark_eV": -5.3, "upper_mark_eV": -0.5}, "Gd 4f": {"electrons_per_atom": 7.1, "centre_eV": -5.11, "lower_mark_eV": -5.2, "upper_mark_eV": -4.9}, "Ir 5d": {"electrons_per_atom": 8.1, "centre_eV": -2.71, "lower_mark_eV": -4.6, "upper_mark_eV": -0.9}, "Cu 3d": {"electrons_per_atom": 9.7, "centre_eV": -3.22, "lower_mark_eV": -4.3, "upper_mark_eV": -1.9}}, "states_at_the_fermi_level_per_eV_per_atom": 0.47, "mean_states_per_eV_per_atom_in_ranges_from_the_fermi_level": {"−1.5 to 0 eV": 0.66, "−0.3 to 0 eV": 0.58, "0 to 0.3 eV": 0.44, "0 to 1.5 eV": 0.63}, "shares_at_the_fermi_level_percent": {"Gd 5d": 33, "Ir 5d": 30, "Cu 3d": 8, "Gd 4f": 2, "the rest": 26}, "states_at_the_fermi_level_per_eV_per_atom_of_its_element": {"Gd 5d": 0.47, "Gd 4f": 0.027, "Ir 5d": 0.43, "Cu 3d": 0.12}}, "ground_state": {"method": "r²SCAN", "program": "our DFT code", "energy_above_hull_meV_per_atom": 0, "magnetic_order": "ferromagnetic", "kind_of_order_is_decided_in_this_method": false}, "notes_on_the_results": {"notes": ["Within 1.5 eV of the Fermi level the density of states, per eV and atom and averaged over about 0.1 eV, is highest (1.20) at the upper end of that range. Within 1.5 eV of the Fermi level it is lowest (0.43) at +0.25 eV.", "The remaining notes are on the crystal's structure and ground state.", "The magnetic order is undecided, since the lowest states are too close to rank with confidence."]}, "run_times": {"this_property": ["Our DFT code, r²SCAN single point with density of states (6 atoms, 10×10×10 k-mesh, 18×18×18 k-mesh for the density of states, spin-polarised): 3.1 min on 16 vCPUs (Intel Xeon)."]}}